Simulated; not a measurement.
{"material": "amorphous SiO₂/largely crystalline HfO₂ with an oxide layer of 50% Tb and 50% Ti", "family": "dipole layers between amorphous silica and largely crystalline hafnia", "design": {"dopant": "Tb", "codopant": "Ti", "share": 50}, "added_cations_1e14_per_cm2": {"Tb": 3.63, "Ti": 3.63}, "method": "Learned potentials made this structure. NEP89 quenched the two films, and PET-MAD relaxed them, and then, with every mass set to 25 u, melted the middle of the stack at 5000 K, held it at 3200 K for 4.5 ps, cooled it to 1400 K in 9 ps and then to 100 K, and relaxed it. r²SCAN in our DFT code at 500 eV (PAW, Γ point, dipole correction) then relaxed it for up to 12 steps, towards 0.12 eV/Å. Atoms tagged 0 stayed where the potentials put them, and those tagged 2 moved as one body. The undoped stacks' and crystalline oxides' values were calculated beforehand in our DFT code, with the same PAW files. A threshold shift is the vacuum step of a blank, which is the same stack with a layer of HfO₂, less this stack's. The learned potential is poor for open 4f shells, so it melted Y in place of Tb, and only the DFT relaxation tells the two apart. There Tb is trivalent, with its 4f electrons held in the core, so their levels are left out of the gap.", "check_against_measurements": "This method missed its check: for six elements, differences between mean shifts were 0.32 V off, where 0.25 was allowed and predicting no change gives 0.44. That supports a large change's direction, and not its size. The other quantities are unchecked. No measured shift was compared for Tb. Measured with Ti alone, in other stacks: about +0.25 V for 1 nm of its oxide (Maeng et al., Applied Physics Letters 96, 082905, 2010).", "limits": "There is no silicon channel, gate metal or fixed charge, and the layer was put at the interface by hand. The potentials have no explicit long-range electrostatics. PET-MAD's energies favour large dipoles more than r²SCAN's do, so it probably exaggerates differences between layers. The slab's free faces can set its gap. The melt's height is fixed by an assumed volume for each oxide, which the added thickness mostly repeats.", "note": "This is one small glass. Its step scatters from glass to glass by 0.6 to 1.2 V, depending on the layer, so only the mean of many is a prediction. A state's shares are as our DFT code divides it among the atoms, and another division would give other shares.", "caution": "Some of these results are doubtful; see the notes after them.", "zero_of_the_shifts": "The blank only adds HfO₂ to HfO₂, which should shift nothing, yet its vacuum step lies 0.26 ± 0.05 V from that of the stack with no layer, for an unknown cause. So the zero of these shifts is unsure by about that much, and those from the blank were mostly more negative than the measured ones. This layer's mean shift is negative from the blank and positive from the stack with no layer, so the calculation doesn't show which way it moves a threshold.", "threshold_shift_of_all_cells_V": {"mean": -0.234, "standard_error": 0.068, "cells": 128, "mean_from_the_stack_with_no_layer": 0.031}, "r2SCAN": {"vacuum_step_hafnia_less_silica_eV": -1.586, "slab_gap_eV": 3.371, "highest_filled_state_shares": {"Si": 0.0, "O": 0.94, "Hf": 0.04, "Tb": 0.02, "Ti": 0.0}, "lowest_empty_state_shares": {"Si": 0.01, "O": 0.19, "Hf": 0.02, "Tb": 0.0, "Ti": 0.78}, "threshold_shift_V": -0.331, "largest_force_left_eV_per_angstrom": 0.229, "dopants": {"Tb": {"effective_coordination_number": 4.42, "oxygen_bond_angstrom": 2.235, "share_of_its_oxygens_on_Si": 0.56, "share_of_its_oxygens_on_Hf": 0.33}, "Ti": {"effective_coordination_number": 4.03, "oxygen_bond_angstrom": 1.835, "share_of_its_oxygens_on_Si": 0.4, "share_of_its_oxygens_on_Hf": 0.47}}, "Si_O_Si_bridges": 41, "oxygens_on_one_Si": 14, "O_O_bonds": 0}, "structure_from_the_learned_potentials": {"cell_angstrom": [10.5, 10.5, 29.0], "elements": "Si Si O O Si O Si O O O O O Si O O O Si O O O O Si O O Si O O O O O Si O O O O O O Si O O Si O O O Si O O O O O O Si O Si O O O Si O Si Si O Si Si Si Si Si O Si O Si O O O O Hf O Hf O O Hf O O Hf Hf Hf O Hf Hf O Hf O O O O O O O O Hf Hf O O O Hf Hf O Hf O O O O O Hf O O Hf Hf O O O Hf O O O O O Hf O O O Hf Hf O O O O Hf Hf Hf O O O O O Tb Ti Tb O O Ti Tb O O O O O Tb O Ti O O O Ti O O", "tags": "1110110010101001010011110011100110001110111001110010000001111010000001102221222211111211211112222121222122122211211222111121112111222122112121211111111111111111111111", "positions_angstrom": [[0.168, 9.008, 10.509], [1.938, 5.217, 10.21], [9.699, 7.824, 9.875], [8.092, 8.083, 7.757], [0.319, 3.14, 8.984], [7.1, 7.503, 19.331], [3.524, 4.917, 7.782], [3.116, 3.634, 6.838], [1.61, 9.374, 9.792], [4.098, 6.416, 5.29], [5.61, 2.038, 11.914], [0.769, 2.7, 5.861], [1.618, 7.338, 12.337], [2.774, 8.664, 6.26], [2.64, 6.227, 7.423], [6.51, 4.112, 10.587], [5.498, 5.743, 5.922], [0.744, 4.699, 9.249], [1.29, 6.825, 5.334], [4.812, 10.078, 5.854], [4.047, 8.06, 9.933], [5.965, 3.631, 12.048], [1.807, 6.709, 10.795], [4.042, 10.445, 10.789], [6.309, 0.128, 6.048], [5.06, 5.32, 7.429], [7.413, 10.099, 11.765], [4.579, 4.456, 12.422], [3.315, 4.816, 9.403], [6.863, 2.955, 7.492], [2.055, 2.389, 6.817], [5.163, 1.914, 9.349], [6.952, 3.906, 13.309], [10.346, 6.828, 7.676], [1.585, 2.335, 8.375], [8.13, 5.674, 8.77], [3.133, 7.784, 12.828], [8.371, 0.643, 10.937], [7.714, 1.336, 9.625], [6.619, 6.899, 5.866], [9.581, 3.161, 11.662], [10.419, 2.542, 10.401], [5.796, 8.724, 13.301], [3.594, 10.123, 8.289], [2.75, 7.057, 6.029], [8.929, 4.569, 11.113], [6.998, 6.575, 11.042], [9.719, 10.33, 10.552], [6.418, 1.572, 5.289], [9.166, 7.465, 5.435], [8.586, 1.887, 11.97], [3.431, 10.082, 6.683], [10.021, 4.987, 5.924], [7.791, 7.989, 6.149], [2.642, 0.963, 6.319], [6.151, 4.342, 5.315], [6.517, 0.387, 7.634], [7.57, 4.483, 14.712], [0.613, 8.595, 12.024], [3.264, 9.438, 9.714], [4.495, 1.499, 10.794], [9.66, 3.036, 7.844], [7.657, 5.285, 10.36], [9.029, 7.041, 8.596], [10.364, 6.546, 6.065], [6.956, 3.012, 5.858], [6.589, 1.735, 8.519], [8.534, 3.008, 5.462], [9.867, 3.431, 6.27], [3.17, 2.239, 11.376], [7.096, 9.725, 13.318], [7.341, 9.453, 5.596], [5.941, 7.357, 23.705], [8.333, 9.106, 21.697], [3.133, 0.356, 23.652], [5.605, 3.705, 17.412], [5.612, 2.106, 21.894], [9.75, 0.353, 22.183], [5.94, 0.357, 23.705], [3.084, 9.107, 21.695], [0.039, 7.442, 18.122], [6.767, 1.733, 16.882], [0.939, 4.227, 16.567], [3.01, 2.108, 19.547], [0.189, 4.138, 18.44], [7.085, 9.106, 23.282], [1.857, 0.436, 19.586], [8.346, 2.076, 19.598], [4.499, 7.356, 22.178], [1.554, 8.833, 18.247], [3.104, 9.198, 19.563], [4.592, 2.106, 18.287], [8.763, 3.504, 15.215], [5.612, 5.606, 21.893], [3.083, 2.107, 21.696], [0.691, 0.353, 23.708], [3.083, 5.61, 21.696], [8.362, 5.904, 14.437], [8.381, 3.857, 23.657], [7.744, 5.497, 19.509], [1.836, 5.603, 23.283], [5.94, 3.857, 23.707], [0.361, 9.105, 21.895], [3.795, 7.247, 19.926], [7.086, 5.606, 23.283], [1.836, 2.104, 23.283], [9.665, 7.524, 20.036], [7.085, 2.105, 23.283], [0.691, 3.854, 23.711], [3.132, 3.856, 23.651], [7.065, 3.55, 19.006], [1.323, 5.987, 18.698], [8.333, 2.107, 21.699], [5.62, 7.395, 17.538], [9.444, 9.25, 18.043], [3.133, 7.357, 23.654], [9.749, 7.354, 22.183], [4.5, 3.857, 22.179], [4.332, 0.36, 20.043], [9.354, 3.899, 20.105], [2.045, 1.996, 17.526], [3.117, 5.366, 19.485], [0.361, 5.604, 21.896], [4.793, 9.055, 18.399], [9.201, 5.614, 18.171], [7.235, 7.804, 16.453], [0.36, 2.104, 21.898], [5.564, 0.44, 18.091], [4.256, 3.841, 20.132], [1.711, 3.714, 19.684], [0.693, 7.354, 23.708], [1.838, 9.103, 23.282], [9.749, 3.854, 22.184], [0.98, 6.44, 13.477], [8.382, 7.356, 23.658], [8.382, 0.355, 23.656], [3.564, 4.464, 17.547], [8.289, 9.086, 19.648], [4.5, 0.358, 22.18], [0.354, 0.332, 18.096], [5.611, 9.107, 21.892], [9.598, 0.373, 20.051], [8.333, 5.608, 21.698], [9.748, 2.219, 18.164], [5.856, 5.568, 18.383], [3.99, 8.83, 14.61], [2.62, 3.302, 16.356], [8.587, 1.397, 15.599], [4.316, 7.369, 16.136], [6.87, 0.604, 14.222], [8.548, 7.573, 15.262], [5.064, 7.337, 11.584], [3.936, 0.529, 14.024], [10.374, 0.493, 16.222], [4.437, 2.758, 15.769], [10.097, 7.314, 16.142], [1.899, 4.454, 11.644], [0.205, 4.782, 14.517], [5.003, 10.291, 16.211], [2.96, 3.511, 12.657], [2.298, 3.565, 14.427], [7.164, 0.325, 19.291], [10.388, 3.382, 12.991], [5.157, 1.183, 15.032], [6.469, 4.631, 15.862], [8.351, 9.012, 14.1]]}, "structure_after_r2SCAN": {"cell_angstrom": [10.5, 10.5, 29.0], "elements": "Si Si O O Si O Si O O O O O Si O O O Si O O O O Si O O Si O O O O O Si O O O O O O Si O O Si O O O Si O O O O O O Si O Si O O O Si O Si Si O Si Si Si Si Si O Si O Si O O O O Hf O Hf O O Hf O O Hf Hf Hf O Hf Hf O Hf O O O O O O O O Hf Hf O O O Hf Hf O Hf O O O O O Hf O O Hf Hf O O O Hf O O O O O Hf O O O Hf Hf O O O O Hf Hf Hf O O O O O Tb Ti Tb O O Ti Tb O O O O O Tb O Ti O O O Ti O O", "tags": "1110110010101001010011110011100110001110111001110010000001111010000001102221222211111211211112222121222122122211211222111121112111222122112121211111111111111111111111", "positions_angstrom": [[0.172, 8.999, 10.413], [1.865, 5.227, 10.115], [9.678, 7.791, 9.887], [8.092, 8.083, 7.757], [0.311, 3.114, 8.974], [7.188, 7.386, 18.67], [3.524, 4.917, 7.782], [3.116, 3.634, 6.838], [1.606, 9.317, 9.683], [4.098, 6.416, 5.29], [5.339, 2.123, 11.965], [0.769, 2.7, 5.861], [1.586, 7.359, 12.167], [2.774, 8.664, 6.26], [2.64, 6.227, 7.423], [6.57, 3.986, 10.478], [5.498, 5.743, 5.922], [0.68, 4.691, 9.171], [1.29, 6.825, 5.334], [4.812, 10.078, 5.854], [4.048, 7.997, 9.822], [5.905, 3.686, 11.923], [1.748, 6.732, 10.634], [3.991, 10.385, 10.774], [6.309, 0.128, 6.048], [5.06, 5.32, 7.429], [7.289, 9.999, 11.37], [4.571, 4.638, 12.135], [3.28, 4.804, 9.392], [6.863, 2.955, 7.492], [2.055, 2.389, 6.817], [5.188, 1.862, 9.364], [6.863, 3.845, 13.22], [10.346, 6.828, 7.676], [1.585, 2.335, 8.375], [8.13, 5.674, 8.77], [3.094, 7.763, 12.635], [8.358, 0.556, 10.751], [7.806, 1.432, 9.525], [6.619, 6.899, 5.866], [9.538, 3.007, 11.642], [10.443, 2.496, 10.4], [5.738, 8.68, 13.043], [3.594, 10.123, 8.289], [2.75, 7.057, 6.029], [8.94, 4.453, 11.13], [7.013, 6.43, 11.07], [9.736, 10.321, 10.372], [6.418, 1.572, 5.289], [9.166, 7.465, 5.435], [8.553, 1.702, 11.911], [3.431, 10.082, 6.683], [10.021, 4.987, 5.924], [7.791, 7.989, 6.149], [2.642, 0.963, 6.319], [6.151, 4.342, 5.315], [6.517, 0.387, 7.634], [7.494, 4.637, 14.522], [0.617, 8.652, 11.935], [3.259, 9.37, 9.667], [4.378, 1.443, 10.709], [9.66, 3.036, 7.844], [7.701, 5.199, 10.33], [9.029, 7.041, 8.596], [10.364, 6.546, 6.065], [6.956, 3.012, 5.858], [6.589, 1.735, 8.519], [8.534, 3.008, 5.462], [9.867, 3.431, 6.27], [3.026, 2.261, 11.006], [7.056, 9.638, 12.954], [7.341, 9.453, 5.596], [5.988, 7.234, 23.074], [8.38, 8.983, 21.067], [3.18, 0.233, 23.021], [5.618, 3.682, 17.041], [5.658, 1.984, 21.263], [9.797, 0.23, 21.552], [5.987, 0.234, 23.074], [3.13, 8.984, 21.064], [0.163, 7.333, 17.554], [7.179, 1.659, 16.706], [1.054, 4.046, 16.126], [3.074, 1.965, 18.946], [0.275, 4.074, 17.985], [7.131, 8.983, 22.651], [1.904, 0.307, 18.998], [8.345, 1.946, 18.833], [4.546, 7.234, 21.547], [1.676, 8.745, 17.563], [3.206, 9.094, 18.918], [4.677, 1.973, 17.674], [8.65, 3.716, 15.151], [5.658, 5.483, 21.262], [3.13, 1.984, 21.065], [0.738, 0.23, 23.077], [3.13, 5.487, 21.065], [8.297, 5.956, 13.975], [8.428, 3.734, 23.026], [7.844, 5.438, 18.989], [1.883, 5.48, 22.652], [5.987, 3.734, 23.076], [0.408, 8.982, 21.264], [3.866, 7.191, 19.368], [7.132, 5.483, 22.652], [1.883, 1.981, 22.652], [9.737, 7.409, 19.435], [7.132, 1.982, 22.652], [0.738, 3.731, 23.08], [3.178, 3.733, 23.02], [7.096, 3.583, 18.525], [1.462, 5.902, 18.154], [8.379, 1.984, 21.068], [5.69, 7.22, 16.956], [9.545, 9.113, 17.413], [3.179, 7.234, 23.023], [9.795, 7.231, 21.552], [4.546, 3.734, 21.548], [4.391, 0.242, 19.415], [9.383, 3.778, 19.507], [2.177, 1.742, 16.893], [3.295, 5.286, 18.879], [0.407, 5.481, 21.265], [4.907, 8.946, 17.732], [9.297, 5.541, 17.636], [7.311, 7.802, 15.915], [0.407, 1.982, 21.267], [5.718, 0.357, 17.488], [4.352, 3.675, 19.507], [1.828, 3.594, 19.117], [0.739, 7.231, 23.077], [1.884, 8.98, 22.651], [9.795, 3.731, 21.553], [0.921, 6.416, 13.226], [8.428, 7.234, 23.027], [8.429, 0.232, 23.025], [3.592, 4.306, 16.994], [8.366, 8.988, 19.02], [4.547, 0.235, 21.549], [0.417, 0.238, 17.483], [5.658, 8.984, 21.261], [9.651, 0.262, 19.386], [8.379, 5.485, 21.067], [9.948, 2.149, 17.65], [5.592, 5.513, 18.064], [3.865, 8.907, 14.361], [2.704, 3.12, 15.836], [8.796, 1.558, 14.765], [4.294, 7.266, 15.652], [6.893, 0.55, 13.782], [8.642, 7.595, 14.775], [5.001, 7.145, 11.485], [3.717, 0.574, 13.574], [10.384, 0.487, 15.609], [4.647, 2.76, 15.209], [10.195, 7.099, 15.602], [1.756, 4.447, 11.544], [0.119, 4.828, 14.319], [5.099, 10.404, 15.603], [3.009, 3.513, 12.334], [2.318, 3.432, 13.991], [7.178, 0.149, 18.87], [10.172, 3.087, 13.094], [5.113, 1.224, 14.303], [6.391, 4.977, 15.634], [8.414, 8.982, 13.573]]}, "notes_on_the_results": {"known_limit": "Where our DFT code holds a lanthanide's 4f shell in the core, it uses pslibrary's PAW files with an added f projector. That projector was set by agreement with VASP, so a repeat in VASP isn't wholly independent. "}, "run_times": ["melt and quench of 2 cells with the learned potential PET-MAD, 64 runs (166 atoms): 2,041 to 7,983 s each on 4 vCPUs (AMD EPYC, Intel Xeon).", "r²SCAN relaxation in our DFT code, 128 runs (166 atoms): 125 to 1,268 s each on 16 vCPUs (AMD EPYC, Intel Xeon).", "HSE06 single point in our DFT code, 4 runs (166 atoms): 578 to 921 s each on 16 vCPUs (AMD EPYC, Intel Xeon)."]}